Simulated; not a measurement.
{"formula": "V12Rh3Ir", "space_group": "Pmmm", "property": "electric field gradients and quadrupole couplings", "method": {"name": "r²SCAN", "program": "dft", "known_error": "These runs use's own PAW data, which differ from the ground state's."}, "notes": ["The gradients are for atoms at rest. Vzz is the tensor's principal value of largest size. A coupling is the size of eQVzz/h, for the isotope's tabulated quadrupole moment Q (Stone, IAEA, INDC(NDS)-0833, 2021). A site's number counts its element's sites in the structure's order.", "Spin–orbit coupling is left out, which can move the gradients at and beside Ir. In our tests it moved some heavy elements' by next to nothing, and Bi's in Bi₂Se₃ by over half."], "caution": "Some of these results are doubtful; see the notes after them.", "structure": {"cell": {"a": 4.749, "b": 4.75, "c": 9.498}, "sites": [["V", "2i", 0.25, 0, 0], ["V", "2j", 0.25, 0, 0.5], ["V", "2r", 0, 0.5, 0.1246], ["V", "2r", 0, 0.5, 0.3745], ["V", "4v", 0.5, 0.25, 0.2504], ["Rh", "1f", 0.5, 0.5, 0], ["Rh", "2q", 0, 0, 0.2495], ["Ir", "1h", 0.5, 0.5, 0.5]], "relaxed_in": "r²SCAN", "starting_structure": "a guess, made by putting other elements into another crystal's structure, and relaxing or resizing it with learned potentials"}, "values": {"sites": {"V1": {"Vzz_1e21_V_per_m2": 1.33, "asymmetry": 0.09, "isotope": "51V", "quadrupole_coupling_size_MHz": 1.68, "highest_NQR_line_MHz": 0.359}, "V2": {"Vzz_1e21_V_per_m2": -1.06, "asymmetry": 0.95, "isotope": "51V", "quadrupole_coupling_size_MHz": 1.33, "highest_NQR_line_MHz": 0.257}, "V3": {"Vzz_1e21_V_per_m2": 1.33, "asymmetry": 0.05, "isotope": "51V", "quadrupole_coupling_size_MHz": 1.67, "highest_NQR_line_MHz": 0.358}, "V4": {"Vzz_1e21_V_per_m2": 1.06, "asymmetry": 0.99, "isotope": "51V", "quadrupole_coupling_size_MHz": 1.33, "highest_NQR_line_MHz": 0.255}, "V5": {"Vzz_1e21_V_per_m2": 1.22, "asymmetry": 0.44, "isotope": "51V", "quadrupole_coupling_size_MHz": 1.54, "highest_NQR_line_MHz": 0.323}, "Rh1": {"Vzz_1e21_V_per_m2": -0.12, "asymmetry": 0.68}, "Rh2": {"Vzz_1e21_V_per_m2": -0.01}, "Ir": {"Vzz_1e21_V_per_m2": -0.11, "asymmetry": 0.59, "Vzz_axis": "along a", "isotope": "191Ir", "quadrupole_coupling_size_MHz": 2.17, "highest_NQR_line_MHz": 1.14}}}, "ground_state": {"method": "r²SCAN", "program": "dft", "energy_above_hull_meV_per_atom": 1, "magnetic_order": "none"}, "notes_on_the_results": {"notes": ["At Ir, a coarser mesh of k-points changes the gradient by 10%.", "By Löwdin's projections in the DFT code, Ir's d orbitals hold 7.87 electrons, and dxy + dx²−y² − (dxz + dyz)/2 − dz² is 0.00, with z along the axis of Vzz. These counts move charge from anions to cations, so they compare only between sites with like neighbours, and to about 0.03 electron. A positive imbalance makes Vzz more positive, but uneven p orbitals, which aren't counted, often outweigh it.", "The gradient at Ir is less sure than the known error says.", "At V1, V2, V3, V4, V5, Rh1 and Rh2, a coarser mesh of k-points may change the gradient by up to a quarter, or by 0.04 × 10²¹ V/m² where it is small.", "At Rh2 the asymmetry comes out as 0.63. Only Vzz is given as a value, and it shows only that the gradient is near zero, since in a metal so small a one may be mostly the k-mesh's noise.", "Where the asymmetry is near 1, Vzz's sign and axis say little."]}, "run_times": {"this_property": ["r²SCAN single point with electric field gradients (16 atoms, 900 k-points): 2.8 min on 4 vCPUs (Intel Xeon).", "r²SCAN single point with electric field gradients on a coarser k-mesh as a check (16 atoms, 448 k-points): 61 s on 4 vCPUs (Intel Xeon).", "r²SCAN single point (16 atoms, 448 k-points): 29 s on 16 vCPUs (Intel Xeon).", "Together these used 23 vCPU-minutes."]}}